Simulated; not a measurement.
{"formula": "Ti8C4O3", "space_group": "C2/m", "property": "electric field gradients and quadrupole couplings", "method": {"name": "r²SCAN", "program": "dft", "known_error": "In our tests on 74 crystals, 83 quadrupole couplings of various elements lay typically 10% from the measured ones, and within 25% four times in five, though small ones can be far off."}, "notes": ["The gradients are for atoms at rest. Vzz is the tensor's principal value of largest size. A coupling is the size of eQVzz/h, for the isotope's tabulated quadrupole moment Q (Stone, IAEA, INDC(NDS)-0833, 2021). A site's number counts its element's sites in the structure's order."], "caution": "Some of these results are doubtful; see the notes after them.", "structure": {"cell": {"a": 8.567, "b": 8.607, "c": 6.041, "beta": 134.81}, "sites": [["Ti", "4g", 0, 0.2373, 0], ["Ti", "4h", 0, 0.2587, 0.5], ["Ti", "4i", 0.2509, 0, 0.4848], ["Ti", "4i", 0.2571, 0, 0.012], ["C", "2a", 0, 0, 0], ["C", "2d", 0, 0.5, 0.5], ["C", "4e", 0.25, 0.25, 0], ["O", "2b", 0, 0.5, 0], ["O", "4f", 0.25, 0.25, 0.5]], "relaxed_in": "r²SCAN", "starting_structure": "a calculated one from the Alexandria database"}, "values": {"sites": {"Ti1": {"Vzz_1e21_V_per_m2": 6.45, "asymmetry": 0.9, "Vzz_axis": "towards a neighbouring O", "isotope": "49Ti", "quadrupole_coupling_size_MHz": 38.5, "highest_NQR_line_MHz": 7.53}, "Ti2": {"Vzz_1e21_V_per_m2": 7.64, "asymmetry": 0.66, "Vzz_axis": "along a (towards a neighbouring O)", "isotope": "49Ti", "quadrupole_coupling_size_MHz": 45.6, "highest_NQR_line_MHz": 9.33}, "Ti3": {"Vzz_1e21_V_per_m2": 5.27, "asymmetry": 0.44, "Vzz_axis": "along b (towards a neighbouring O)", "isotope": "49Ti", "quadrupole_coupling_size_MHz": 31.5, "highest_NQR_line_MHz": 6.6}, "Ti4": {"Vzz_1e21_V_per_m2": -3.84, "asymmetry": 0.51, "Vzz_axis": "along b (towards a neighbouring C)", "isotope": "49Ti", "quadrupole_coupling_size_MHz": 22.9, "highest_NQR_line_MHz": 4.78}, "C1": {"Vzz_1e21_V_per_m2": 0.54, "asymmetry": 0.47}, "C2": {"Vzz_1e21_V_per_m2": 0.17, "asymmetry": 0.99}, "C3": {"Vzz_1e21_V_per_m2": -0.31, "asymmetry": 0.07}, "O1": {"Vzz_1e21_V_per_m2": -0.79, "asymmetry": 0.03, "isotope": "17O", "quadrupole_coupling_size_MHz": 0.488, "highest_NQR_line_MHz": 0.146}, "O2": {"Vzz_1e21_V_per_m2": 0.64, "asymmetry": 0.23, "isotope": "17O", "quadrupole_coupling_size_MHz": 0.395, "highest_NQR_line_MHz": 0.117}}}, "ground_state": {"method": "r²SCAN", "program": "dft", "energy_above_hull_meV_per_atom": 39, "magnetic_order": "none"}, "notes_on_the_results": {"notes": ["At C1, C2, C3, O1 and O2, a coarser mesh of k-points may change the gradient by up to a quarter, or by 0.04 × 10²¹ V/m² where it is small.", "Where the asymmetry is near 1, Vzz's sign and axis say little."]}, "run_times": {"this_property": ["r²SCAN single point with electric field gradients, 2 runs (15 atoms): 12 s (8×8×8 k-mesh) and 16 s (11×11×11 k-mesh) on 16 vCPUs (AMD EPYC)."]}}